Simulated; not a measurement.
{"formula": "Fe2AuAl", "space_group": "P4mm", "property": "Mössbauer parameters", "of": {"nucleus": "197Au"}, "method": {"name": "r²SCAN", "program": "dft", "known_error": "Those of linear gold(I) were 11 to 38% too small, and those of square-planar gold(III) up to 1.9 mm/s off, most of all where the measured one is near zero. These runs use the DFT code's usual PAW data, as the ground state did."}, "notes": ["The hyperfine field rests on the calculated magnetic order, leaves out its orbital and dipolar parts, which can be as large, and isn't given as a value. It has hardly been tested at this nucleus, and may be several times off.", "Spin–orbit coupling is left out, which can move the gradients at and beside Au. In our tests it moved some heavy elements' by next to nothing, and Bi's in Bi₂Se₃ by over half.", "The gradients are those of the magnetic state, whose order, uneven filling of the orbitals or slight distortion can give a site a gradient or an asymmetry that the structure's symmetry forbids.", "The line was fitted to shifts from −1.47 to +2.45 mm/s, so one outside that range may be further off.", "The remaining notes are on the crystal's structure and ground state.", "r²SCAN puts the magnetic metals Cr, Fe and Co too low in energy beside many of their compounds, so one that has been made can seem unstable, most of all where that element is among its competing phases.", "r²SCAN can give a metal moments that are too large, or that the real one lacks, and can choose the wrong order."], "caution": "The crystal's structure or ground state is in some doubt; see the notes after the results.", "structure": {"cell": {"a": 3.046, "c": 5.928}, "sites": [["Fe", "1a", 0, 0, 0], ["Fe", "1b", 0.5, 0.5, 0.2035], ["Au", "1a", 0, 0, 0.4906], ["Al", "1b", 0.5, 0.5, 0.7642]], "relaxed_in": "r²SCAN", "starting_structure": "a calculated one from the Alexandria database"}, "values": {"sites": {"Au": {"isomer_shift_mm_per_s": null, "quadrupole_splitting_mm_per_s": -1.44, "Vzz_1e21_V_per_m2": -13.6, "asymmetry": 0, "Vzz_axis": "along c (towards a neighbouring Fe)", "contact_hyperfine_field_T": null}}}, "ground_state": {"method": "r²SCAN", "program": "dft", "energy_above_hull_meV_per_atom": 75, "magnetic_order": "ferromagnetic", "kind_of_order_is_decided_in_this_method": false}, "notes_on_the_results": {"notes": ["The parameters are for atoms at rest. Velocities are for the γ ray of 77.3 keV. The splitting has the sign of eQVzz, for the ground level's tabulated quadrupole moment Q of +547 mb (Stone, IAEA, INDC(NDS)-0833, 2021).", "At Au the isomer shift comes out as +3.30 mm/s.", "At Au the calculation gives a contact hyperfine field of −78.1 T, counted as positive along the crystal's net spin moment.", "By Löwdin's projections in the DFT code, Au's d orbitals hold 9.62 electrons, and dxy + dx²−y² − (dxz + dyz)/2 − dz² is +0.03, with z along the axis of Vzz. These counts move charge from anions to cations, so they compare only between sites with like neighbours, and to about 0.03 electron. A positive imbalance makes Vzz more positive, but uneven p orbitals, which aren't counted, often outweigh it.", "The isomer shift is against a source in Pt, from the density at the nucleus by a straight line that is fitted to the measured shifts of 12 sites. It misses those by nearly a fifth of their range, so the shift isn't given as a value.", "The remaining notes are on the crystal's structure and ground state.", "The magnetic order is undecided, since the lowest states are too close to rank with confidence."]}, "run_times": {"this_property": ["r²SCAN single point with electric field gradients (4 atoms, 17,576 k-points, spin-polarised): 72 s on 16 vCPUs (Intel Xeon).", "r²SCAN single point with electric field gradients on a coarser k-mesh as a check (4 atoms, 7,056 k-points, spin-polarised): 2.0 min on 4 vCPUs (Intel Xeon).", "r²SCAN single point (4 atoms, 3,872 k-points, spin-polarised): 3.3 min on 4 vCPUs (Intel Xeon).", "Together these used 40 vCPU-minutes."]}}